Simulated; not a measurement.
{"material": "amorphous Sr₀.₉Si₀.₁O₀.₉₄N₀.₁ on monolayer WS₂", "family": "amorphous insulators on monolayer channels", "design": {"channel": "WS2", "host": "Sr", "guest": "Si", "share": 0.1, "nitrogen": 0.1}, "what": "one periodic stack of partly crystallised Sr₀.₉Si₀.₁O₀.₉₄N₀.₁ and monolayer WS₂, with two interfaces", "formula": "Sr49W12H8N6O56S24Si6", "method": "A stack is periodic, with one perfect trigonal prismatic sheet of 12 formula units between the two faces of a film of the insulator. The film was melted and quenched alone by the learned potential PET-MAD, with every mass set to 25 u, and four hydrogens on each face, which extra anions balance (two H₂O in an oxide). Restraints kept it within 21 Å, the anions apart, and each hydrogen on an anion near its face. That potential, with D3's dispersion, laid the sheet on the film and set the stack's height. Then r²SCAN+rVV10 relaxed its atoms for up to about eight steps at Γ, and r²SCAN at one other k-point lined up the sheet and the film's middle by the potentials at their atoms. The insulator's edges are medians over 5 cells of the glass alone, which PET-MAD quenched and r²SCAN relaxed. They are from PBE0 with 1/ε∞ of exact exchange, in one snapshot of PET-MAD's zero-point and 300 K vibrations. The sheet is cut from the 2H crystal, as r²SCAN+rVV10 relaxes that. Its edges are the free sheet's in HSE06, each moved as spin–orbit coupling moves r²SCAN's. The code is our DFT code, but for the crystal, the spin–orbit shifts and the glass's ε∞, which are VASP's.", "check_against_measurements": {"summary": "This method failed its check, against 20 barriers for holes by photoemission on MoS₂ and WS₂ of one or more layers. A change of insulator was 1.31 eV off (root mean square), where 0.5 was allowed and predicting no change gives 1.28. The values were 1.0 eV off, and the worst, one each of TiO₂ and ZnO, 2.5 eV. Three changes of channel on silica were 0.95 eV off, against 0.57. Six conduction edges by internal photoemission were from 0.4 eV too low to 1.4 eV too high. These figures are from before hydrogen was tethered to the anions in the melt. The channel's gap, which the barrier for electrons subtracts, is unchecked, as are the density, the permittivity and the bonds.", "properties": {}}, "caveats": ["The barriers rest on the dipoles of the film's faces, which the potential and the assumed amount of hydrogen set, and the standard errors leave that out. The potential feels no long-range field, and nothing keeps a film unpolarised. So a stack's barriers are for the film's middle, between faces whose own can differ by 2 eV. An insulator that is grown on a sheet may meet it quite differently, and its screening of the sheet's gap isn't included.", "A stack has a gap if r²SCAN gives it over 0.3 eV at its one k-point. The others are averaged in, and the mean is unsound if they are the majority.", "By our own rule, a cell is partly crystallised if its cations' strongest Bragg peak is over half a perfect crystal's. Glassy ones have 0.15 to 0.4 of it, and some lie between.", "The hybrid's gaps of these glasses can miss those of real films by about 2 eV either way. Silica's is 9.9 eV against a measured 8.9 (Afanas'ev and Stesmans, 2000).", "The quick quench leaves defects in some films, such as molecules of water, or silicon with under four anions."], "this_stack": {"electron_barrier_ev": 1.776, "hole_barrier_ev": -0.897, "r2scan_gap_at_one_k_point_ev": 0.342}, "mean_of_all_stacks": {"electron_barrier_ev": null, "hole_barrier_ev": null, "percent_with_a_gap": 12.5}, "partly_crystallised": true, "strongest_bragg_peak_of_the_cations": 0.618, "closest_pair_across_without_hydrogen": {"atoms": "S–N", "angstrom": 1.58}, "hydrogens_on_no_anion": 0, "oxygens_with_two_or_more_hydrogens": 0, "silicons_with_under_four_anions": 0, "quench_ps": 15.3, "structure_from_learned_potential": {"lattice_angstrom": [[10.97, 0.0, 0.0], [-5.485, 9.5, 0.0], [0.0, 0.0, 27.296]], "sites_fractional": [["W", 0.1861, 0.7054, 0.0419], ["S", 0.8574, 0.3737, 0.9866], ["S", 0.8503, 0.3724, 0.0991], ["W", 0.3506, 0.0373, 0.0415], ["S", 0.0199, 0.7043, 0.9834], ["S", 0.017, 0.7053, 0.0972], ["W", 0.1853, 0.2039, 0.043], ["S", 0.8508, 0.8706, 0.9836], ["S", 0.852, 0.8716, 0.0972], ["W", 0.3521, 0.5391, 0.0428], ["S", 0.02, 0.2058, 0.9864], ["S", 0.0169, 0.2024, 0.1002], ["W", 0.5195, 0.872, 0.0414], ["S", 0.1858, 0.538, 0.9855], ["S", 0.186, 0.5411, 0.1004], ["W", 0.5175, 0.3722, 0.0411], ["S", 0.185, 0.0387, 0.9845], ["S", 0.1842, 0.0354, 0.0995], ["W", 0.6839, 0.7037, 0.041], ["S", 0.3495, 0.3723, 0.9853], ["S", 0.3523, 0.3712, 0.0999], ["W", 0.8506, 0.0379, 0.0414], ["S", 0.517, 0.7035, 0.9843], ["S", 0.5206, 0.7067, 0.0993], ["W", 0.6852, 0.204, 0.0412], ["S", 0.3523, 0.8714, 0.9844], ["S", 0.3532, 0.8728, 0.0989], ["W", 0.8514, 0.5389, 0.0407], ["S", 0.518, 0.2055, 0.9842], ["S", 0.5184, 0.2058, 0.0972], ["W", 0.0189, 0.8717, 0.0406], ["S", 0.6843, 0.5374, 0.9832], ["S", 0.684, 0.5368, 0.0978], ["W", 0.0208, 0.3727, 0.0432], ["S", 0.6858, 0.0388, 0.9833], ["S", 0.685, 0.039, 0.0986], ["O", 0.1004, 0.1159, 0.7157], ["Sr", 0.7052, 0.6615, 0.7116], ["O", 0.7421, 0.4229, 0.5365], ["Sr", 0.2743, 0.4215, 0.4734], ["O", 0.2489, 0.696, 0.3012], ["Sr", 0.2005, 0.3414, 0.7773], ["N", 0.0971, 0.1201, 0.833], ["Sr", 0.3593, 0.2729, 0.6788], ["O", 0.8649, 0.6379, 0.6052], ["O", 0.1269, 0.5184, 0.4274], ["Sr", 0.0577, 0.6313, 0.3617], ["O", 0.0113, 0.6037, 0.5333], ["O", 0.1596, 0.031, 0.6329], ["Sr", 0.9065, 0.0558, 0.4809], ["Sr", 0.7592, 0.3294, 0.3413], ["Si", 0.6448, 0.1487, 0.2445], ["Sr", 0.692, 0.613, 0.3428], ["Sr", 0.911, 0.7378, 0.4654], ["O", 0.7895, 0.1627, 0.8222], ["Sr", 0.0057, 0.8294, 0.2497], ["Sr", 0.9785, 0.2312, 0.8777], ["Sr", 0.5849, 0.7363, 0.4521], ["Sr", 0.0669, 0.9917, 0.359], ["Sr", 0.9055, 0.3898, 0.4739], ["O", 0.2441, 0.7195, 0.6286], ["Si", 0.0725, 0.9737, 0.6848], ["O", 0.5667, 0.1566, 0.465], ["N", 0.4377, 0.4669, 0.4006], ["O", 0.5452, 0.4619, 0.2774], ["O", 0.5813, 0.7454, 0.3132], ["O", 0.7891, 0.4957, 0.7302], ["Sr", 0.3534, 0.8866, 0.2437], ["O", 0.9143, 0.4277, 0.6114], ["O", 0.4704, 0.8522, 0.859], ["O", 0.5873, 0.104, 0.302], ["Sr", 0.5883, 0.3831, 0.4512], ["O", 0.8394, 0.0598, 0.6116], ["O", 0.2227, 0.9761, 0.2932], ["O", 0.0825, 0.4495, 0.7209], ["Sr", 0.1409, 0.838, 0.5782], ["N", 0.8767, 0.3749, 0.9287], ["Sr", 0.3556, 0.5429, 0.3125], ["O", 0.8126, 0.513, 0.4096], ["N", 0.5108, 0.158, 0.216], ["O", 0.8301, 0.8606, 0.4081], ["Sr", 0.6456, 0.2049, 0.8808], ["Sr", 0.4756, 0.6722, 0.8035], ["O", 0.4322, 0.1351, 0.8379], ["O", 0.4175, 0.8037, 0.7422], ["Sr", 0.0035, 0.2588, 0.6635], ["O", 0.9061, 0.8678, 0.6785], ["Sr", 0.3787, 0.9743, 0.3574], ["Sr", 0.5567, 0.0262, 0.7816], ["O", 0.4815, 0.1623, 0.7273], ["Si", 0.6369, 0.061, 0.4482], ["Sr", 0.1618, 0.5105, 0.5727], ["Sr", 0.3717, 0.9351, 0.6812], ["N", 0.1571, 0.4786, 0.8429], ["O", 0.3745, 0.6392, 0.5159], ["Sr", 0.3347, 0.6043, 0.6858], ["Sr", 0.704, 0.4655, 0.2215], ["Sr", 0.8399, 0.8464, 0.588], ["Sr", 0.5649, 0.3682, 0.7879], ["O", 0.6586, 0.9826, 0.4973], ["O", 0.7486, 0.4437, 0.8512], ["Sr", 0.4897, 0.8433, 0.5654], ["O", 0.0537, 0.2918, 0.5164], ["Sr", 0.1766, 0.1917, 0.5666], ["Sr", 0.5477, 0.1755, 0.5571], ["Sr", 0.8729, 0.0097, 0.7733], ["Sr", 0.0122, 0.6196, 0.6832], ["O", 0.5895, 0.0424, 0.627], ["Sr", 0.301, 0.2065, 0.8861], ["Sr", 0.2821, 0.0652, 0.4701], ["O", 0.7911, 0.3017, 0.2441], ["O", 0.8002, 0.7113, 0.1965], ["Sr", 0.718, 0.9625, 0.3498], ["Sr", 0.0465, 0.2988, 0.3861], ["O", 0.0438, 0.9572, 0.5224], ["Sr", 0.6761, 0.8142, 0.2361], ["O", 0.1915, 0.3928, 0.2316], ["Sr", 0.839, 0.6928, 0.855], ["O", 0.14, 0.7453, 0.2013], ["Sr", 0.2124, 0.7044, 0.8821], ["O", 0.1594, 0.8562, 0.4125], ["O", 0.9046, 0.9729, 0.2877], ["O", 0.7064, 0.6978, 0.5156], ["O", 0.7524, 0.0689, 0.702], ["Sr", 0.0532, 0.5257, 0.2489], ["Si", 0.3292, 0.2971, 0.3836], ["O", 0.191, 0.199, 0.4225], ["O", 0.3426, 0.9351, 0.5311], ["Si", 0.8761, 0.5193, 0.5725], ["Sr", 0.9469, 0.4715, 0.7969], ["Sr", 0.1979, 0.9719, 0.7957], ["Sr", 0.3616, 0.2267, 0.2708], ["O", 0.5383, 0.3203, 0.6235], ["N", 0.7929, 0.1608, 0.4175], ["O", 0.0613, 0.7353, 0.8311], ["O", 0.3976, 0.2974, 0.5176], ["O", 0.7265, 0.7607, 0.7922], ["O", 0.1384, 0.8855, 0.7116], ["O", 0.6214, 0.8189, 0.6419], ["Sr", 0.5552, 0.4958, 0.5686], ["Sr", 0.954, 0.1934, 0.2529], ["Sr", 0.2727, 0.7498, 0.4646], ["Sr", 0.6911, 0.2874, 0.6758], ["O", 0.2445, 0.3854, 0.6261], ["O", 0.4402, 0.4823, 0.7355], ["O", 0.8878, 0.6032, 0.2922], ["O", 0.985, 0.3666, 0.3176], ["O", 0.4102, 0.2052, 0.3798], ["O", 0.4372, 0.4466, 0.849], ["O", 0.232, 0.2749, 0.3339], ["O", 0.6814, 0.029, 0.2265], ["Si", 0.702, 0.9935, 0.6478], ["O", 0.5185, 0.9194, 0.4157], ["H", 0.2345, 0.4125, 0.1997], ["H", 0.81, 0.7334, 0.1622], ["H", 0.1286, 0.7437, 0.1663], ["H", 0.5139, 0.1566, 0.1789], ["H", 0.4872, 0.4876, 0.879], ["H", 0.8436, 0.4367, 0.9102], ["H", 0.5269, 0.871, 0.8881], ["H", 0.2234, 0.4649, 0.8662]]}, "structure_after_r2scan": {"lattice_angstrom": [[10.97, 0.0, 0.0], [-5.485, 9.5, 0.0], [0.0, 0.0, 27.296]], "sites_fractional": [["W", 0.1693, 0.7316, 0.0414], ["S", 0.8401, 0.3984, 0.9805], ["S", 0.8328, 0.3978, 0.1041], ["W", 0.3362, 0.0643, 0.0415], ["S", 0.0016, 0.7331, 0.9831], ["S", 0.999, 0.7309, 0.0967], ["W", 0.1712, 0.2313, 0.0424], ["S", 0.8358, 0.9022, 0.9831], ["S", 0.8355, 0.9019, 0.0993], ["W", 0.3362, 0.5654, 0.0417], ["S", 0.0047, 0.2361, 0.9863], ["S", 0.0018, 0.2343, 0.0996], ["W", 0.5023, 0.8977, 0.0414], ["S", 0.1683, 0.5648, 0.9838], ["S", 0.1688, 0.5665, 0.0998], ["W", 0.5042, 0.3995, 0.04], ["S", 0.1693, 0.0651, 0.9839], ["S", 0.1695, 0.0638, 0.0998], ["W", 0.6699, 0.7376, 0.0412], ["S", 0.3349, 0.3991, 0.9845], ["S", 0.3394, 0.3994, 0.0986], ["W", 0.8358, 0.0656, 0.0417], ["S", 0.5009, 0.7315, 0.9832], ["S", 0.5017, 0.7321, 0.0999], ["W", 0.6777, 0.2418, 0.041], ["S", 0.3359, 0.8977, 0.984], ["S", 0.3362, 0.898, 0.0989], ["W", 0.8364, 0.551, 0.0398], ["S", 0.5024, 0.2318, 0.9828], ["S", 0.504, 0.2351, 0.0977], ["W", 0.9998, 0.903, 0.041], ["S", 0.6729, 0.5693, 0.9832], ["S", 0.6705, 0.5643, 0.097], ["W", 0.9923, 0.4026, 0.0422], ["S", 0.6707, 0.0668, 0.9835], ["S", 0.67, 0.0686, 0.0987], ["O", 0.1063, 0.1062, 0.7197], ["Sr", 0.7063, 0.6566, 0.7142], ["O", 0.7474, 0.4157, 0.5378], ["Sr", 0.2829, 0.4139, 0.4727], ["O", 0.2502, 0.6804, 0.2985], ["Sr", 0.1919, 0.3374, 0.7742], ["N", 0.0938, 0.1266, 0.8355], ["Sr", 0.3573, 0.2642, 0.6794], ["O", 0.8709, 0.6299, 0.6066], ["O", 0.1322, 0.5087, 0.4277], ["Sr", 0.0644, 0.6197, 0.3619], ["O", 0.0174, 0.5945, 0.5348], ["O", 0.1541, 0.0195, 0.6343], ["Sr", 0.9187, 0.0473, 0.4795], ["Sr", 0.7676, 0.3162, 0.3404], ["Si", 0.6497, 0.1335, 0.2427], ["Sr", 0.692, 0.5937, 0.3427], ["Sr", 0.9189, 0.7274, 0.4658], ["O", 0.794, 0.1874, 0.8208], ["Sr", 0.0084, 0.8106, 0.2537], ["Sr", 0.9795, 0.248, 0.8777], ["Sr", 0.5965, 0.7294, 0.4519], ["Sr", 0.077, 0.9838, 0.3591], ["Sr", 0.9095, 0.377, 0.4747], ["O", 0.24, 0.7068, 0.6314], ["Si", 0.0718, 0.9643, 0.6872], ["O", 0.5825, 0.1502, 0.4672], ["N", 0.4454, 0.4561, 0.3998], ["O", 0.5444, 0.4469, 0.2751], ["O", 0.5891, 0.7314, 0.3124], ["O", 0.786, 0.4857, 0.7332], ["Sr", 0.3545, 0.8729, 0.2414], ["O", 0.9169, 0.4168, 0.6127], ["O", 0.4918, 0.8715, 0.86], ["O", 0.5996, 0.0884, 0.3008], ["Sr", 0.5951, 0.371, 0.4508], ["O", 0.8324, 0.0456, 0.6138], ["O", 0.2318, 0.9692, 0.2915], ["O", 0.0742, 0.4377, 0.723], ["Sr", 0.148, 0.8297, 0.5781], ["N", 0.8518, 0.39, 0.923], ["Sr", 0.3636, 0.5296, 0.3115], ["O", 0.8205, 0.5022, 0.4095], ["N", 0.5147, 0.1453, 0.2154], ["O", 0.8378, 0.849, 0.408], ["Sr", 0.6253, 0.1819, 0.8822], ["Sr", 0.4786, 0.6638, 0.8076], ["O", 0.4223, 0.1378, 0.8402], ["O", 0.4173, 0.7936, 0.7452], ["Sr", 0.9985, 0.2549, 0.6606], ["O", 0.9039, 0.8648, 0.6824], ["Sr", 0.3899, 0.9706, 0.3558], ["Sr", 0.5669, 0.0224, 0.7783], ["O", 0.478, 0.1506, 0.7285], ["Si", 0.648, 0.0528, 0.4479], ["Sr", 0.1707, 0.5057, 0.5724], ["Sr", 0.3681, 0.9227, 0.6823], ["N", 0.1829, 0.4849, 0.8447], ["O", 0.382, 0.6314, 0.516], ["Sr", 0.3432, 0.6014, 0.6861], ["Sr", 0.7095, 0.4512, 0.2219], ["Sr", 0.851, 0.8433, 0.5895], ["Sr", 0.5601, 0.3584, 0.787], ["O", 0.6705, 0.9714, 0.496], ["O", 0.7189, 0.4462, 0.8585], ["Sr", 0.506, 0.8387, 0.5637], ["O", 0.0638, 0.2839, 0.5177], ["Sr", 0.1875, 0.1862, 0.567], ["Sr", 0.5535, 0.1672, 0.558], ["Sr", 0.8764, 0.0075, 0.7725], ["Sr", 0.0129, 0.6103, 0.6838], ["O", 0.585, 0.0296, 0.6292], ["Sr", 0.3039, 0.2271, 0.8873], ["Sr", 0.2919, 0.0569, 0.4698], ["O", 0.7966, 0.2861, 0.2419], ["O", 0.8126, 0.7019, 0.1956], ["Sr", 0.7248, 0.9498, 0.3495], ["Sr", 0.0559, 0.2902, 0.3855], ["O", 0.0547, 0.95, 0.5228], ["Sr", 0.6861, 0.8023, 0.2354], ["O", 0.1982, 0.3629, 0.2295], ["Sr", 0.844, 0.702, 0.8576], ["O", 0.1363, 0.7302, 0.1998], ["Sr", 0.2272, 0.714, 0.8783], ["O", 0.167, 0.8468, 0.4114], ["O", 0.9097, 0.9587, 0.2871], ["O", 0.718, 0.6967, 0.517], ["O", 0.7462, 0.0567, 0.7046], ["Sr", 0.0587, 0.5105, 0.2479], ["Si", 0.3375, 0.2849, 0.3837], ["O", 0.1966, 0.1893, 0.4225], ["O", 0.351, 0.9245, 0.5313], ["Si", 0.8822, 0.5111, 0.5736], ["Sr", 0.9446, 0.4682, 0.7973], ["Sr", 0.1986, 0.9763, 0.7962], ["Sr", 0.3489, 0.2187, 0.2611], ["O", 0.5368, 0.3098, 0.6244], ["N", 0.8034, 0.1516, 0.4165], ["O", 0.0612, 0.7327, 0.8323], ["O", 0.4063, 0.2899, 0.5175], ["O", 0.7316, 0.7624, 0.794], ["O", 0.1361, 0.8738, 0.7132], ["O", 0.6152, 0.8048, 0.6457], ["Sr", 0.569, 0.4904, 0.5683], ["Sr", 0.9552, 0.1776, 0.2516], ["Sr", 0.2832, 0.7428, 0.4636], ["Sr", 0.6892, 0.2788, 0.6769], ["O", 0.2419, 0.3754, 0.6287], ["O", 0.4384, 0.4733, 0.7384], ["O", 0.8887, 0.5809, 0.2924], ["O", 0.9925, 0.3514, 0.3159], ["O", 0.4178, 0.1917, 0.3851], ["O", 0.4745, 0.4633, 0.8564], ["O", 0.2431, 0.2598, 0.3333], ["O", 0.6831, 0.0131, 0.2225], ["Si", 0.6964, 0.9798, 0.6505], ["O", 0.526, 0.9126, 0.4156], ["H", 0.2397, 0.3903, 0.1974], ["H", 0.8493, 0.7214, 0.1626], ["H", 0.1108, 0.7293, 0.1659], ["H", 0.5215, 0.1419, 0.1782], ["H", 0.559, 0.4709, 0.8712], ["H", 0.7923, 0.4313, 0.896], ["H", 0.5451, 0.8674, 0.8874], ["H", 0.2475, 0.4672, 0.8683]]}, "definitions": "The barrier for holes is the channel's valence edge less the insulator's, and that for electrons is the insulator's conduction edge less the channel's. By our own rule, the glass's valence edge passes over one filled level for every 20 anions, which in oxides usually puts it 0.2 to 0.7 eV under the highest, and with nitrogen can put it further. Its conduction edge passes over up to as many empty levels that are spread over fewer than ten atoms.", "notes_on_the_results": {"why_null": "Most of this design's stacks have no gap, so charge can cross their interfaces and pin the line-up. The mean barriers are left null, as are those of each stack with no gap."}, "run_times": ["r²SCAN and HSE06 on the channel in our DFT code, 2 runs (3 to 12 atoms): 22 to 28 s each on 16 vCPUs (AMD EPYC, Intel Xeon).", "melt, quench and vibrations of the glass with PET-MAD, 6 runs (102 atoms): 2,215 to 2,663 s each on 4 vCPUs (AMD EPYC).", "r²SCAN relaxation of the glass in our DFT code, 5 runs (102 atoms): 178 to 888 s each on 16 vCPUs (AMD EPYC, Intel Xeon).", "levels of the glass in our DFT code, once with HSE06 and twice with dielectric-dependent PBE0, 5 runs (102 atoms): 378 to 586 s each on 16 vCPUs (AMD EPYC, Intel Xeon).", "r²SCAN relaxation of the glass in our DFT code, with no result: 641 s on 16 vCPUs (AMD EPYC).", "melt and quench of the film with PET-MAD, 16 runs (125 atoms): 1,751 to 2,594 s each on 4 vCPUs (AMD EPYC).", "relaxation of the sheet on the film with PET-MAD and D3, 16 runs (161 atoms): 197 to 983 s each on 4 vCPUs (AMD EPYC, Intel Xeon).", "r²SCAN+rVV10 relaxation of the stack in our DFT code, 16 runs (161 atoms): 87 to 239 s each on 16 vCPUs (AMD EPYC, Intel Xeon)."]}